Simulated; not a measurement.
{"formula": "Mg2FeNbO6", "space_group": "R3", "property": "surface energy and band edges", "of": {"face": "(0 1 -1 2)", "terminations": ["0.5 O (out of 2 O), with 2 O at 1.44 Å and FeNb at 1.75 Å beneath it as cut", "1.5 O (out of 2 O), with 2 Mg at 0.37 Å beneath it as cut"]}, "method": {"name": "r²SCAN+U (U = 2.5 eV on Fe) on a slab", "program": "dft"}, "notes": ["The cut shares one plane's atoms unevenly between the two sides, and a face that ends in a whole plane can have very different values.", "The cut breaks 10.6 Mg–O (2.03 to 2.18 Å), 5.3 Fe–O (1.93 to 2.19 Å) and 1.8 Nb–O (1.91 Å) bonds per nm², for the two new faces together.", "The slab's two sides differ, so its energy and stress are their means, and any pair of numbers is in the order of the terminations.", "With a U, the d or f electrons at a face may have several states, and no other was sought.", "The slab is bare and stoichiometric. A learned potential (PET-OMat) chose its cut.", "The remaining notes are on the crystal's structure and ground state.", "In our tests on oxides, the gap in r²SCAN with a U missed measured ones by 0.5 eV on average, and was about as often too wide as too narrow.", "r²SCAN+U can choose the wrong magnetic order, or give one to a crystal that really has none."], "caution": "Some of these results are doubtful; see the notes after them.", "structure": {"cell": {"a": 5.14, "c": 13.893}, "sites": [["Mg", "3a", 0, 0, 0], ["Mg", "3a", 0, 0, 0.4965], ["Fe", "3a", 0, 0, 0.7126], ["Nb", "3a", 0, 0, 0.2086], ["O", "9b", 0.0366, 0.3481, 0.2705], ["O", "9b", 0.0411, 0.6827, 0.7724]], "relaxed_in": "r²SCAN+U (U = 2.5 eV on Fe)", "starting_structure": "a calculated one from the Alexandria database", "slab": {"atoms": 100, "thickness_A": 18.7, "surface_cell": {"a": 5.14, "b": 11.0, "gamma": 90.0}}}, "values": {"mean_surface_energy_J_per_m2": null, "ionisation_energy_eV": null, "electron_affinity_eV": null}, "ground_state": {"method": "r²SCAN+U", "program": "dft", "energy_above_hull_meV_per_atom": 33, "magnetic_order": "antiferromagnetic"}, "notes_on_the_results": {"notes": ["As cut, the slab has an electric field inside, from a polar cut or from charge that passes between its sides, and it wasn't relaxed. Another termination of this face needn't have one. Such a field tilts a slab's levels, and makes its energy depend on its thickness. So its figures are unreliable, and none is given as a value."], "on_the_method": {"known_error": "None applies, since it gives no value."}}, "run_times": {"this_property": ["The learned potential PET-OMat, first guess at the structure, which DFT may not use (20 atoms): 8 s on 4 vCPUs (AMD EPYC).", "The learned potential PET-OMat, screening and relaxations of candidate slabs, 8 runs: from 9 s (at most 96 atoms) to 8.7 min (at most 200 atoms, 7 faces) on 16 vCPUs (AMD EPYC), summing to 25 min.", "r²SCAN+U single point, 21 runs (spin-polarised): from 8 s (20 atoms, 90 k-points) to 23 min (100 atoms, 55 k-points, cell with vacuum) on 16 vCPUs, summing to 94 min.", "r²SCAN+U single point, 3 runs (20 atoms, spin-polarised): from 28 s (48 k-points) to 74 s (56 k-points) on 4 vCPUs (Intel Xeon), summing to 2.4 min.", "r²SCAN+U single point (160 atoms, 44 k-points, spin-polarised, cell with vacuum): 27 min on 32 vCPUs (Intel Xeon).", "r²SCAN+U relaxation in a fixed cell, 2 runs (4 k-points, spin-polarised, cell with vacuum): 2.3 min (80 atoms, 6 steps) and 2.7 min (120 atoms, 8 steps) on 16 vCPUs (Intel Xeon).", "r²SCAN+U single point with band energies (120 atoms, 9 k-points, bands at 17 k-points, spin-polarised, cell with vacuum): 7.3 min on 16 vCPUs (Intel Xeon).", "r²SCAN+U single point with band energies (20 atoms, 32 k-points, bands at 1 k-point, spin-polarised): 12 s on 4 vCPUs (Intel Xeon).", "HSE06 single point with band energies (20 atoms, 32 k-points, bands at 5 k-points, spin-polarised): 2.1 min on 16 vCPUs (AMD EPYC).", "HSE06 single point (80 atoms, 4 k-points, spin-polarised, cell with vacuum): 7.2 min on 16 vCPUs (Intel Xeon).", "Together these used 52 vCPU-hours.", "These runs were for 7 cuts of its faces together."]}}